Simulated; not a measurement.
{"title": "an adsorbed RuOF taking F from the terrace, and leaving as RuOF₂, on Ru(10-10) with 1 F on the cell's terrace", "sort": "a metal adatom's uptake of a ligand, and its desorption", "process": "chemical etching, by neutral molecules or atoms in a vacuum, with no ions, light or solvent", "equation": "*RuOF + *F → RuOF₂(g)", "notation": "A star marks an atom or group that is bound to the metal, and (g) one molecule in the gas. The adatom is written with every ligand that touches it, whether or not that also touches the terrace.", "surface": "Ru(10-10), with one Ru adatom as *RuOF, and 1 further F on the terrace in each cell (1.1 per nm²). A learned potential relaxed 240 arrangements, and DFT 3 of the lowest that have just those ligands on the adatom, a further F near it and a whole terrace. The lowest that kept those ligands and the terrace in DFT is used, and another form may be lower.", "series": [{"series": "A metal's adatom takes a ligand from the terrace and desorbs (the element that it takes: F; the atoms of that element that it already has: 1; its other ligands, which are O atoms: 1; the atoms of that element on the cell's terrace: 1)", "what_changes": "the metal and its face", "here": "Ru on Ru(10-10)"}, {"series": "A metal's adatom takes a ligand from the terrace and desorbs (the metal and its face: Ru on Ru(10-10); the atoms of that element that it already has: 1; its other ligands, which are O atoms: 1; the atoms of that element on the cell's terrace: 1)", "what_changes": "the element that it takes", "here": "F"}, {"series": "A metal's adatom takes a ligand from the terrace and desorbs (the metal and its face: Ru on Ru(10-10); the element that it takes: F; its other ligands, which are O atoms: 1; the atoms of that element on the cell's terrace: 1)", "what_changes": "the atoms of that element that it already has", "here": 1}, {"series": "A metal's adatom takes a ligand from the terrace and desorbs (the metal and its face: Ru on Ru(10-10); the element that it takes: F; the atoms of that element that it already has: 1; the atoms of that element on the cell's terrace: 1)", "what_changes": "its other ligands, which are O atoms", "here": 1}, {"series": "A metal's adatom takes a ligand from the terrace and desorbs (the metal and its face: Ru on Ru(10-10); the element that it takes: F; the atoms of that element that it already has: 1; its other ligands, which are O atoms: 1)", "what_changes": "the atoms of that element on the cell's terrace", "here": 1}], "method": {"slab": "The slab was cut from the bulk crystal, with 8 atomic layers. The lowest 4 are held at the bulk's places. For this record DFT relaxed all but the 32 held atoms of the slab's 68 (Ru₆₅OF₂), in a periodic cell of 10.79 by 10.07 Å at 122° (0.92 nm²) that is 22.5 Å high.", "dft": "Plane-wave PAW DFT, with a cutoff of 570 eV (around which the plane waves fade out), a 3×3 mesh of k-points centred on Γ, Gaussian smearing of 0.2 eV and a dipole correction. Each gas is one molecule in a box, at the same cutoff. Structures were converged on r²SCAN+rVV10's own forces, to 0.03 eV/Å unless a doubt says otherwise, by our optimiser, in which a learned potential only chooses the next point. Each energy is then a single point with a search for lower electronic states, magnetic ones included.", "search": "Paths were searched with the potential PET-MAD (PET-MAD-S 1.6, learned from r²SCAN without spin), with D3(BJ) added. From 2 choices of reacting atoms it relaxed 95 poses with the bonds half made, tried to climb from 1 of them to saddles, and drove the bonds from 10 other starts, and found 11 paths, repeats included. The choices were of these sorts: with F pulled along the terrace; with F pulled off the terrace. 4 of the lowest paths were then tried in DFT. The record gives the lowest, preferring those without side reactions. Each saddle has a negative curvature in DFT, and was followed down on both sides. A lower path, or another reaction altogether, may exist. Beside those counts, a second search from 22 new starts, with another learned potential, offered DFT two further paths. A further search with the first potential set a terrace's F down all around the group, and pulled it in from 6 places where it came to rest. That gave no path, or none that looked clearly better, for DFT to follow. Lastly, a learned potential tried 260 hops, turns and uptakes, in search of a lower route, with any minima that the terrace's symmetry or an exchange of like atoms relates taken as one. That gave none.", "zero_point_terms": "They are harmonic, from the vibrations of 8 atoms at and around the reacting bonds, with all the others held.", "warnings": "The optimiser's points go through the program's interface for dynamics, which can warn of a trajectory's energy whenever the search jumps to an unrelated structure. A real change of electronic state at a given structure shows against its single point, and is then listed as a doubt."}, "known_errors": ["This sort of step hasn't been checked against measurements. In a related check of 14 measured bonds of H, O, Cl and I atoms to metals, r²SCAN+rVV10 overbound by a mean 12% (28% in the four with a halogen), where RPBE erred by 5%.", "In 25 such steps whose site and path were searched again, from other seeds and harder, the barrier moved by a mean 0.09 eV (16%). It fell by 0.1 to 0.2 eV in four, and rose by 0.1 to 0.5 eV in six. ", "Energies are electronic ones, extrapolated to no smearing, with no zero-point, thermal or entropy terms and no spin–orbit coupling. They hold for this slab and coverage, and the slab's size wasn't varied for this case.", "The adatom stands for one that a step edge, an ion or earlier etching has supplied, and the cost of making it isn't included. Real metals often etch through a thicker reacted layer, or as dimers and trimers, which weren't calculated."], "doubts": ["The leaving molecule has an open shell, for which semilocal DFT without spin–orbit coupling is less sure. That bears only on the energies to the gas.", "Some of these results are doubtful; see the notes after them."], "reacting_bonds": {"mechanism_searched": "The adatom binds one more F, which may also stay bound to the terrace. The path ends at the adsorbed RuOF₂, if that has a minimum, and the desorption is then given only as an energy.", "bonds_to_form": ["Ru65–F68"], "bonds_free_to_break_or_stay": ["Ru57–F68", "Ru59–F68"]}, "outcome": "One saddle was found on the path. The step's largest rise is from the surface before the step to the products apart. At the path's end the new ligand is clear of the terrace.", "values": [{"quantity": "barrier", "definition": "The energy of the saddle less that of the surface before the step.", "eV": {"r²SCAN+rVV10": 0.66, "rev-vdW-DF2": 0.64, "RPBE": 0.59}, "agreement": "The slab's 2 methods with dispersion span 0.02 eV, or 3% of r²SCAN+rVV10's value.", "zero_point_term_to_add_eV": {"r²SCAN+rVV10": 0.0}}, {"quantity": "reverse barrier", "definition": "The energy of the saddle less that of the path's end.", "eV": {"r²SCAN+rVV10": 0.17, "rev-vdW-DF2": 0.19, "RPBE": 0.22}, "agreement": "The slab's 2 methods with dispersion span 0.02 eV, or 12% of r²SCAN+rVV10's value.", "zero_point_term_to_add_eV": {"r²SCAN+rVV10": 0.0}}, {"quantity": "largest rise", "definition": "Each method's own largest rise from one state to a later one, between the reactants and the products, among the states that it calculated. In r²SCAN+rVV10 it's from the surface before the step to the products apart.", "eV": {"r²SCAN+rVV10": 6.09, "rev-vdW-DF2": 5.94, "RPBE": 4.48}, "agreement": "The slab's 2 methods with dispersion span 0.15 eV, or 2% of r²SCAN+rVV10's value.", "zero_point_term_to_add_eV": {"r²SCAN+rVV10": -0.03}}, {"quantity": "reaction energy", "definition": "The energy of the products apart less that of the surface before the step. It's negative where the step releases energy. The surface after was relaxed from this path's end, and may not be in its lowest form.", "eV": {"r²SCAN+rVV10": 6.09, "rev-vdW-DF2": 5.94, "RPBE": 4.48}, "agreement": "The slab's 2 methods with dispersion agree on the sign, and span 0.15 eV, or 2% of r²SCAN+rVV10's value. RPBE, without dispersion, has the same sign as r²SCAN+rVV10.", "zero_point_term_to_add_eV": {"r²SCAN+rVV10": -0.03}}, {"quantity": "reaction energy before anything leaves", "definition": "The energy of the path's end less that of the surface before the step. The path's end may not be the adsorbed product's lowest form.", "eV": {"r²SCAN+rVV10": 0.5, "rev-vdW-DF2": 0.45, "RPBE": 0.37}, "zero_point_term_to_add_eV": {"r²SCAN+rVV10": 0.01}}, {"quantity": "desorption energy of what leaves", "definition": "The energy of the products apart less that of the path's end. It includes the surface's relaxation afterwards, and no barrier to it was searched for. The path's end may not be the adsorbed product's lowest form.", "eV": {"r²SCAN+rVV10": 5.59, "rev-vdW-DF2": 5.5, "RPBE": 4.12}, "agreement": "The slab's 2 methods with dispersion agree on the sign, and span 0.09 eV, or 2% of r²SCAN+rVV10's value. RPBE, without dispersion, has the same sign as r²SCAN+rVV10.", "zero_point_term_to_add_eV": {"r²SCAN+rVV10": -0.04}}], "rate_constants": {"about": "log₁₀ of rates in s⁻¹ over one saddle at one site, by harmonic transition-state theory. Each takes its method's energies, and r²SCAN+rVV10's quantum vibrations of the atoms that the zero-point terms cover, with those under 50 cm⁻¹ raised to that. The spread is that of the methods with dispersion. It isn't the whole error, since tunnelling, other paths, anharmonic motion and the other atoms' entropy are left out. None is given where a barrier is too low for the theory, or from a molecule that the method binds by under 3kT. They haven't been checked against measurements, and aren't rates of growth or etching.", "tables": [{"of": "From the surface before the step over the saddle. The products lie above this saddle, so the whole step can be far slower.", "rates": [{"celsius": 25, "log10_per_second": {"r²SCAN+rVV10": 1.1, "rev-vdW-DF2": 1.5, "RPBE": 2.4}, "spread_in_decades": 0.4}, {"celsius": 250, "log10_per_second": {"r²SCAN+rVV10": 5.9, "rev-vdW-DF2": 6.2, "RPBE": 6.7}, "spread_in_decades": 0.3}, {"celsius": 600, "log10_per_second": {"r²SCAN+rVV10": 8.5, "rev-vdW-DF2": 8.7, "RPBE": 9.0}, "spread_in_decades": 0.2}]}, {"of": "Backwards from the path's end over the saddle.", "rates": [{"celsius": 25, "log10_per_second": {"r²SCAN+rVV10": 9.5, "rev-vdW-DF2": 9.1, "RPBE": 8.7}, "spread_in_decades": 0.4}, {"celsius": 250, "log10_per_second": {"r²SCAN+rVV10": 10.7, "rev-vdW-DF2": 10.5, "RPBE": 10.3}, "spread_in_decades": 0.2}, {"celsius": 600, "log10_per_second": {"r²SCAN+rVV10": 11.4, "rev-vdW-DF2": 11.3, "RPBE": 11.1}, "spread_in_decades": 0.1}]}]}, "notes": ["A separate search found no form of the adsorbed product that lies more than 0.05 eV below the path's end in r²SCAN+rVV10.", "In rev-vdW-DF2 the atoms' moments differ much from r²SCAN+rVV10's in the surface before the step, the saddle, the path's end, the surface after the step and the leaving gas.", "In RPBE the atoms' moments differ much from r²SCAN+rVV10's in the surface before the step, the saddle, the path's end and the surface after the step."], "states": {"about": "All of these are r²SCAN+rVV10's, unless a key names another method. An atom's number is its place in the cell, and a bonded neighbour is any atom within about 1.3 times the sum of the covalent radii, which at a saddle can be a mere contact. Energies count from the surface before the step, with any arriving gas far away. An imaginary wavenumber is from DFT's curvature along a direction that the optimiser's model gave, so its size is a lower limit. Atoms' moments are Hirshfeld's. Where a molecule has no bound empty level, its LUMO is a state of its box. A d band's centre is taken from 10 eV below the Fermi level to 5 eV above. The dipole is the whole cell's, and is positive where its positive end is on top.", "in_order": [{"state": "the surface before the step", "is": "a minimum", "energy_eV": 0.0, "lengths_Å": {"Ru65–F68": 4.41, "Ru57–F68": 2.11, "Ru59–F68": 2.11}, "bonded_neighbours_Å": {"Ru57": "F68 2.11, 8 Ru at 2.61 to 2.75", "Ru59": "F68 2.11, 8 Ru at 2.61 to 2.71", "Ru65": "O66 1.95, F67 2.02, Ru49 2.49, Ru62 2.53, Ru63 2.56, Ru55 2.66", "F68": "Ru57 2.11, Ru59 2.11"}, "bader_charges_e": {"Ru57": 0.24, "Ru59": 0.22, "Ru65": 0.58, "F68": -0.66}, "moments_muB": {"cell": 0.85, "Ru57": 0.62, "Ru59": -0.68, "Ru65": -0.05, "F68": 0.0}, "work_function_eV": 5.22, "d_band_centres_from_the_fermi_level_eV": {"Ru57": -1.73, "Ru59": -1.76, "Ru65": -1.51}, "cell's_moment_by_method_muB": {"r²SCAN+rVV10": 0.9, "rev-vdW-DF2": 0.0, "RPBE": 0.0}, "dipole_e_Å": -0.17}, {"state": "the path's start", "is": "a minimum", "energy_eV": 0.0, "lengths_Å": {"Ru65–F68": 4.42, "Ru57–F68": 2.11, "Ru59–F68": 2.11}}, {"state": "the saddle", "is": "a saddle", "energy_eV": 0.66, "lengths_Å": {"Ru65–F68": 1.94, "Ru57–F68": 3.12, "Ru59–F68": 4.76}, "angles_deg": {"Ru57–F68–Ru65": 84, "Ru59–F68–Ru65": 109}, "imaginary_wavenumber_per_cm": 106, "bonded_neighbours_Å": {"Ru57": "8 Ru at 2.59 to 2.72", "Ru59": "8 Ru at 2.58 to 2.68", "Ru65": "F68 1.94, F67 2.07, O66 1.96, Ru49 2.47, Ru63 2.57, Ru62 2.57, Ru55 2.76", "F68": "Ru65 1.94"}, "bader_charges_e": {"Ru57": 0.07, "Ru59": -0.02, "Ru65": 0.92, "F68": -0.63}, "moments_muB": {"cell": 1.04, "Ru57": 0.69, "Ru59": -0.61, "Ru65": 0.05, "F68": 0.01}, "work_function_eV": 5.71, "dipole_e_Å": -0.42}, {"state": "the path's end", "is": "a minimum", "energy_eV": 0.5, "lengths_Å": {"Ru65–F68": 1.87, "Ru57–F68": 4.58, "Ru59–F68": 6.38}, "bonded_neighbours_Å": {"Ru57": "8 Ru at 2.59 to 2.71", "Ru59": "8 Ru at 2.58 to 2.70", "Ru65": "F68 1.87, F67 2.12, O66 2.01, Ru49 2.53, Ru62 2.54, Ru63 2.56, Ru55 2.66", "F68": "Ru65 1.87"}, "bader_charges_e": {"Ru57": 0.0, "Ru59": -0.02, "Ru65": 0.89, "F68": -0.57}, "moments_muB": {"cell": 0.76, "Ru57": 0.64, "Ru59": -0.63, "Ru65": -0.04, "F68": -0.01}, "work_function_eV": 5.97, "dipole_e_Å": -0.55}, {"state": "the surface after the step", "is": "a minimum", "bonded_neighbours_Å": {"Ru57": "8 Ru at 2.60 to 2.70", "Ru59": "8 Ru at 2.60 to 2.70"}, "bader_charges_e": {"Ru57": -0.05, "Ru59": -0.05}, "moments_muB": {"cell": 0.0, "Ru57": 0.77, "Ru59": -0.77}, "work_function_eV": 4.86, "cell's_moment_by_method_muB": {"r²SCAN+rVV10": 0.0, "rev-vdW-DF2": 0.0, "RPBE": 0.0}, "dipole_e_Å": 0.01}, {"state": "the leaving gas", "is": "a molecule of RuOF₂", "lengths_Å": {"Ru65–F68": 1.83}, "bonded_neighbours_Å": {"Ru65": "O66 1.66, F68 1.83, F67 1.83", "F68": "Ru65 1.83"}, "bader_charges_e": {"Ru65": 1.7, "F68": -0.56}, "moments_muB": {"molecule": 2.0, "Ru65": 1.52, "O66": 0.28}, "homo_lumo_gap_eV": {"r²SCAN+rVV10": 1.42}}]}, "structures": {"about": "Positions in Å of the reacting groups and the atoms that hold them, with the vacuum along +z. The minima and saddles are r²SCAN+rVV10's. The slab is periodic in its plane, so two bonded atoms may be printed a cell apart.", "the path's start": "Ru49 4.06 5.34 12.96; Ru55 1.34 5.30 13.04; Ru57 5.45 7.45 13.75; Ru59 8.06 7.44 13.73; Ru62 2.69 3.19 13.77; Ru63 2.69 7.40 13.76; Ru64 5.38 3.22 13.81; Ru65 2.92 5.28 15.17; O66 3.98 3.65 15.24; F67 2.06 7.00 15.78; F68 6.77 7.43 15.39", "the saddle": "Ru49 4.05 5.32 12.95; Ru55 1.33 5.29 13.04; Ru57 5.42 7.44 13.73; Ru59 8.09 7.44 13.68; Ru62 2.65 3.22 13.79; Ru63 2.70 7.41 13.73; Ru64 5.40 3.21 13.81; Ru65 3.04 5.33 15.20; O66 4.02 3.63 15.21; F67 2.01 7.06 15.68; F68 4.39 6.11 16.36", "the path's end": "Ru49 4.05 5.33 12.97; Ru55 1.34 5.29 13.02; Ru57 5.42 7.45 13.71; Ru59 8.09 7.44 13.68; Ru62 2.66 3.21 13.78; Ru63 2.71 7.39 13.73; Ru64 5.39 3.22 13.82; Ru65 2.85 5.30 15.21; O66 3.99 3.64 15.21; F67 1.66 7.03 15.55; F68 3.10 5.36 17.06"}, "notes_on_the_results": {"doubts": ["In r²SCAN+rVV10 this slab is slightly lower with weak magnetic moments, which are probably an artefact of the functional."]}, "run_times": ["search for an adatom's site with the learned potential PET-MAD and D3(BJ), 2 runs (68 atoms): 486 to 696 s each on 16 vCPUs (AMD EPYC, Intel Xeon).", "r²SCAN+rVV10 relaxation, with the learned potential PET-MAD choosing the steps, 11 runs (64 to 68 atoms): 270 to 1,866 s each on 16 vCPUs (AMD EPYC, Intel Xeon, Intel Xeon 6975P-C, Intel Xeon Platinum 8259CL).", "r²SCAN+rVV10 single point, with a search for lower electronic states, 14 runs (64 to 68 atoms): 2,308 to 6,056 s each on 16 vCPUs (AMD EPYC 9755, Intel Xeon, Intel Xeon 6975P-C, Intel Xeon Platinum 8375C).", "r²SCAN+rVV10 relaxations of a molecule in the DFT code, from several shapes and spins (4 atoms): 1,647 s on 8 vCPUs (Intel Xeon).", "search for the step's paths with the learned potential PET-MAD and D3(BJ) (68 atoms): 965 s on 16 vCPUs (AMD EPYC).", "starts for a second search with the learned potential PET-MAD and D3(BJ) (68 atoms): 255 s on 8 vCPUs (Intel Xeon).", "searches for saddles and their ends with a learned potential, and not DFT, 6 runs (68 atoms): 26 to 141 s each on one shared H100.", "single points on a second search's paths with the learned potential PET-MAD and D3(BJ) (68 atoms): 66 s on 4 vCPUs (Intel Xeon).", "r²SCAN+rVV10 search for saddles and their ends in the DFT code, with the learned potential PET-MAD choosing the steps (68 atoms): 42,607 s on 16 vCPUs (AMD EPYC).", "r²SCAN+rVV10 relaxation of a molecule in the DFT code, with the learned potential PET-MAD choosing the steps, 3 runs (4 atoms): 120 to 689 s each on 8 vCPUs (AMD EPYC 9755, Intel Xeon).", "r²SCAN+rVV10 single point of a molecule in the DFT code, with a search for lower electronic states, 2 runs (4 atoms): 69 to 192 s each on 8 vCPUs (AMD EPYC 9755, Intel Xeon).", "rev-vdW-DF2 single point of a molecule in the DFT code, with a search for lower electronic states (4 atoms): 87 s on 8 vCPUs (AMD EPYC).", "RPBE single point of a molecule in the DFT code, with a search for lower electronic states (4 atoms): 25 s on 8 vCPUs (AMD EPYC).", "rev-vdW-DF2 single point, with a search for lower electronic states, 2 runs (68 atoms): 444 to 649 s each on 16 vCPUs (AMD EPYC 9755, Intel Xeon 6975P-C).", "RPBE single point, with a search for lower electronic states, 2 runs (68 atoms): 629 to 639 s each on 16 vCPUs (AMD EPYC 9755, Intel Xeon Platinum 8488C).", "rev-vdW-DF2 single points on 3 structures in the DFT code, with a search for lower electronic states (68 atoms): 1,421 s on 16 vCPUs (Intel Xeon 6975P-C).", "RPBE single points on 3 structures in the DFT code, with a search for lower electronic states (68 atoms): 1,766 s on 16 vCPUs (Intel Xeon 6975P-C).", "r²SCAN+rVV10 force constants by finite differences in the DFT code, 4 runs (64 to 68 atoms): 2,721 to 11,533 s each on 16 vCPUs (Intel Xeon 6975P-C, Intel Xeon Platinum 8488C).", "r²SCAN+rVV10 force constants by finite differences in the DFT code (4 atoms): 165 s on 8 vCPUs (AMD EPYC).", "search for paths from an adatom's other sides with the learned potential PET-MAD and D3(BJ) (68 atoms): 773 s on 16 vCPUs (Intel Xeon).", "relaxations with a learned potential, and not DFT (68 atoms): 1 s on one shared H100."]}